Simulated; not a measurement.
{"material": "amorphous SiO₂/largely crystalline HfO₂ with an oxide layer of 50% Be and 50% Ho, at 10.9×10¹⁴ cations/cm²", "family": "thinner and thicker dipole layers between amorphous silica and largely crystalline hafnia", "design": {"dopant": "Ho", "codopant": "Be", "share": 50, "cations": 12}, "added_cations_1e14_per_cm2": {"Be": 5.44, "Ho": 5.44}, "method": "Learned potentials made this structure. NEP89 quenched the two films, and PET-MAD relaxed them, and then, with every mass set to 25 u, melted the middle of the stack at 5000 K, held it at 3200 K for 4.5 ps, cooled it to 1400 K in 9 ps and then to 100 K, and relaxed it. r²SCAN in our DFT code at 500 eV (PAW, Γ point, dipole correction) then relaxed it for up to 12 steps, towards 0.12 eV/Å. Atoms tagged 0 stayed where the potentials put them, and those tagged 2 moved as one body. The undoped stacks' and crystalline oxides' values were calculated beforehand in our DFT code, with the same PAW files. A threshold shift is the vacuum step of a blank, which is the same stack with a layer of HfO₂, less this stack's. The learned potential is poor for open 4f shells, so it melted Y in place of Ho, and only the DFT relaxation tells the two apart. There Ho is trivalent, with its 4f electrons held in the core, so their levels are left out of the gap. The blank's layer has as many cations as this one. What HSE06 adds to the blank is taken from a blank with eight. No cell was tested for whether bonds still join the silica to the hafnia.", "check_against_measurements": "At this dose the method failed its check. With La, Al and Y, mean shifts from the blank were 0.37 V off, where predicting no shift gives 0.29, though the three came out in the measured order. From the stack with no layer, which wasn't the check's zero, they were 0.20 V off. The measured values were interpolated or scaled from other doses, and the other elements and quantities are unchecked at this one. No measured shift was compared for Be. No measured shift was compared for Ho.", "limits": "There is no silicon channel, gate metal or fixed charge, and the layer was put at the interface by hand. The potentials have no explicit long-range electrostatics. PET-MAD's energies favour large dipoles more than r²SCAN's do, so it probably exaggerates differences between layers. The slab's free faces can set its gap. The melt's height is fixed by an assumed volume for each oxide, which the added thickness mostly repeats.", "note": "This is one small glass. Its step scatters from glass to glass by 0.6 to 1.2 V, depending on the layer, so only the mean of many is a prediction. A state's shares are as our DFT code divides it among the atoms, and another division would give other shares.", "caution": "Some of these results are doubtful; see the notes after them.", "zero_of_the_shifts": "The blank only adds HfO₂ to HfO₂, which should shift nothing, yet its vacuum step lies 0.41 ± 0.05 V from that of the stack with no layer, for an unknown cause. So the zero of these shifts is unsure by about that much, and those from the blank were mostly more negative than the measured ones. This layer's mean shift is negative from the blank and positive from the stack with no layer, so the calculation doesn't show which way it moves a threshold.", "threshold_shift_of_all_cells_V": {"mean": -0.375, "standard_error": 0.075, "cells": 128, "mean_from_the_stack_with_no_layer": 0.035}, "r2SCAN": {"vacuum_step_hafnia_less_silica_eV": -1.071, "slab_gap_eV": 4.41, "highest_filled_state_shares": {"Si": 0.0, "O": 0.93, "Hf": 0.03, "Be": 0.03, "Ho": 0.01}, "lowest_empty_state_shares": {"Si": 0.08, "O": 0.59, "Hf": 0.09, "Be": 0.02, "Ho": 0.22}, "threshold_shift_V": -0.293, "largest_force_left_eV_per_angstrom": 0.09, "dopants": {"Be": {"effective_coordination_number": 3.53, "oxygen_bond_angstrom": 1.609, "share_of_its_oxygens_on_Si": 0.16, "share_of_its_oxygens_on_Hf": 0.63}, "Ho": {"effective_coordination_number": 5.35, "oxygen_bond_angstrom": 2.24, "share_of_its_oxygens_on_Si": 0.36, "share_of_its_oxygens_on_Hf": 0.48}}, "Si_O_Si_bridges": 44, "oxygens_on_one_Si": 8, "O_O_bonds": 0}, "structure_from_the_learned_potentials": {"cell_angstrom": [10.5, 10.5, 29.0], "elements": "Si O O O O Si Si O O O Si O Si O O Si Si O Si Si O O O O O O O Si O O Si O O O O O O O Si O Si Si O O Si O Si O O O O Si O O O O Si O O O Si O O Si O O Si O O Si Si Si O O O O Hf O O Hf Hf O O O O O Hf O O O O O Hf O O O Hf O O O O O O Hf O O Hf Hf Hf O O O O O Hf O O Hf Hf Hf O O Hf O O Hf O O O O Hf Hf O O Hf O Hf O Hf Hf O Hf Hf O Be Ho O Be O Ho Ho O O Ho Be O Be O Ho Be O O O O O O Ho O O O Be", "tags": "111110100100100011010101010011010011110010011010100100100001111001011011112111211211121112121122212211112122121221111112222221212122112222122222111111111111111111111111111", "positions_angstrom": [[7.056, 3.957, 12.051], [9.877, 8.869, 10.817], [2.1, 8.53, 11.091], [9.145, 8.115, 13.296], [9.249, 6.459, 10.944], [1.683, 9.349, 5.766], [9.516, 6.051, 9.398], [3.358, 4.165, 8.362], [4.925, 0.256, 5.524], [9.236, 5.426, 15.233], [9.61, 0.079, 5.95], [5.833, 0.377, 7.99], [3.28, 2.308, 11.271], [0.012, 7.313, 8.642], [5.95, 8.423, 5.194], [5.747, 9.278, 8.26], [8.883, 3.018, 9.627], [3.653, 3.863, 11.562], [7.364, 8.308, 6.038], [5.606, 1.173, 12.901], [2.105, 6.207, 7.609], [1.663, 4.562, 13.203], [8.967, 1.576, 5.772], [10.132, 2.18, 13.222], [4.511, 8.769, 7.315], [5.522, 9.125, 9.802], [7.072, 8.589, 7.622], [4.584, 9.181, 5.721], [9.804, 1.974, 10.5], [1.683, 2.396, 11.492], [1.116, 0.447, 8.071], [4.086, 1.371, 12.323], [8.209, 4.13, 6.462], [3.106, 8.949, 5.043], [6.611, 6.131, 14.843], [3.951, 4.926, 14.663], [7.688, 3.524, 10.601], [6.159, 10.332, 12.137], [8.014, 2.541, 6.694], [8.266, 6.064, 8.363], [8.938, 7.895, 11.724], [0.682, 6.831, 7.238], [0.907, 7.991, 6.159], [0.675, 0.141, 12.028], [5.996, 8.972, 11.308], [1.533, 2.036, 8.056], [0.24, 1.71, 11.842], [8.243, 2.182, 8.266], [1.742, 5.101, 10.268], [2.145, 10.183, 7.078], [6.48, 2.259, 6.287], [0.834, 9.546, 10.86], [10.131, 0.107, 7.508], [10.202, 5.732, 6.582], [6.478, 2.491, 12.623], [7.892, 6.78, 5.869], [8.597, 5.654, 6.813], [3.987, 2.076, 7.096], [8.492, 9.428, 5.631], [9.795, 4.393, 9.335], [2.39, 4.855, 11.775], [3.586, 6.722, 9.629], [8.11, 4.474, 13.202], [5.31, 1.259, 6.728], [0.48, 10.253, 5.072], [3.581, 1.941, 9.722], [3.064, 2.584, 8.294], [1.245, 10.338, 9.532], [4.682, 8.092, 11.81], [2.675, 5.5, 8.929], [3.326, 7.502, 11.033], [2.338, 4.82, 14.704], [3.482, 9.912, 16.459], [6.263, 5.517, 18.214], [1.972, 9.259, 22.143], [0.077, 0.064, 20.105], [10.479, 6.163, 16.519], [5.398, 0.251, 18.258], [8.971, 9.259, 22.142], [7.187, 9.472, 18.382], [3.758, 9.366, 18.574], [3.722, 8.933, 23.956], [3.688, 7.758, 19.847], [0.028, 8.092, 16.39], [8.259, 0.782, 18.126], [1.968, 1.287, 21.942], [10.348, 3.908, 18.678], [0.271, 5.29, 20.304], [5.398, 8.249, 17.935], [5.471, 4.008, 22.142], [8.429, 3.354, 19.255], [8.972, 4.011, 22.145], [5.561, 6.695, 19.664], [2.042, 0.156, 18.37], [3.721, 1.24, 23.896], [0.22, 6.492, 23.906], [3.723, 10.372, 22.425], [1.905, 3.629, 15.723], [7.222, 6.491, 23.901], [1.973, 4.011, 22.14], [0.173, 2.57, 20.149], [7.31, 5.445, 20.365], [3.71, 0.065, 20.296], [5.329, 1.47, 19.871], [0.224, 3.681, 23.955], [7.484, 9.213, 16.376], [5.471, 7.787, 23.532], [0.22, 10.374, 22.426], [2.03, 6.471, 19.689], [7.22, 3.682, 23.957], [9.316, 5.779, 18.158], [0.221, 8.935, 23.955], [8.969, 1.288, 21.945], [3.807, 5.249, 20.135], [2.285, 8.394, 15.663], [3.876, 4.108, 17.631], [1.635, 2.739, 18.118], [8.902, 1.488, 19.883], [8.968, 6.894, 19.838], [8.971, 7.788, 23.532], [8.973, 6.539, 21.948], [3.723, 6.491, 23.904], [5.471, 2.536, 23.531], [5.469, 1.286, 21.945], [0.221, 1.241, 23.898], [1.918, 1.563, 19.834], [7.22, 8.932, 23.956], [7.111, 7.968, 19.914], [5.469, 6.534, 21.948], [5.75, 0.788, 14.499], [8.972, 2.536, 23.531], [1.97, 7.788, 23.536], [6.877, 3.08, 15.612], [9.802, 2.824, 16.913], [0.222, 5.126, 22.433], [5.472, 9.258, 22.14], [3.722, 5.125, 22.43], [7.222, 1.24, 23.902], [0.385, 9.283, 18.431], [7.222, 5.123, 22.43], [1.97, 6.539, 21.951], [1.972, 2.536, 23.528], [7.223, 10.374, 22.428], [3.721, 3.682, 23.956], [9.127, 1.299, 16.897], [5.602, 4.638, 16.346], [0.468, 7.765, 19.851], [6.924, 1.615, 15.282], [1.711, 6.259, 15.273], [5.053, 6.327, 13.397], [5.438, 9.289, 15.694], [8.4, 1.066, 15.378], [7.168, 0.335, 20.315], [9.431, 9.545, 15.055], [7.954, 5.609, 14.326], [5.991, 5.118, 11.928], [4.247, 3.906, 19.186], [2.141, 8.104, 17.814], [1.708, 1.188, 16.363], [2.373, 3.969, 17.348], [1.3, 9.883, 14.889], [10.361, 0.209, 16.922], [5.848, 3.284, 19.315], [9.015, 8.601, 18.608], [1.396, 5.29, 17.914], [7.335, 8.124, 11.423], [9.079, 3.176, 14.805], [3.601, 2.598, 19.916], [4.028, 7.977, 14.715], [3.022, 6.336, 12.14], [7.056, 4.309, 19.229]]}, "structure_after_r2SCAN": {"cell_angstrom": [10.5, 10.5, 29.0], "elements": "Si O O O O Si Si O O O Si O Si O O Si Si O Si Si O O O O O O O Si O O Si O O O O O O O Si O Si Si O O Si O Si O O O O Si O O O O Si O O O Si O O Si O O Si O O Si Si Si O O O O Hf O O Hf Hf O O O O O Hf O O O O O Hf O O O Hf O O O O O O Hf O O Hf Hf Hf O O O O O Hf O O Hf Hf Hf O O Hf O O Hf O O O O Hf Hf O O Hf O Hf O Hf Hf O Hf Hf O Be Ho O Be O Ho Ho O O Ho Be O Be O Ho Be O O O O O O Ho O O O Be", "tags": "111110100100100011010101010011010011110010011010100100100001111001011011112111211211121112121122212211112122121221111112222221212122112222122222111111111111111111111111111", "positions_angstrom": [[6.971, 3.851, 11.941], [9.808, 8.809, 10.751], [2.033, 8.465, 11.079], [9.149, 7.941, 13.219], [9.264, 6.367, 10.914], [1.683, 9.349, 5.766], [9.533, 6.006, 9.367], [3.358, 4.165, 8.362], [4.925, 0.256, 5.524], [9.152, 5.21, 15.1], [9.61, 0.079, 5.95], [5.833, 0.377, 7.99], [3.243, 2.239, 11.221], [0.012, 7.313, 8.642], [5.95, 8.423, 5.194], [5.747, 9.278, 8.26], [8.881, 2.992, 9.597], [3.574, 3.802, 11.52], [7.364, 8.308, 6.038], [5.54, 1.063, 12.816], [2.105, 6.207, 7.609], [1.522, 4.437, 13.067], [8.967, 1.576, 5.772], [10.147, 2.126, 13.165], [4.511, 8.769, 7.315], [5.486, 9.063, 9.784], [7.072, 8.589, 7.622], [4.584, 9.181, 5.721], [9.767, 1.924, 10.46], [1.648, 2.276, 11.374], [1.116, 0.447, 8.071], [4.01, 1.276, 12.277], [8.209, 4.13, 6.462], [3.106, 8.949, 5.043], [6.506, 5.893, 14.733], [3.844, 4.711, 14.481], [7.655, 3.489, 10.512], [6.116, 10.22, 12.083], [8.014, 2.541, 6.694], [8.266, 6.064, 8.363], [8.91, 7.794, 11.657], [0.682, 6.831, 7.238], [0.907, 7.991, 6.159], [0.59, 0.059, 11.984], [5.963, 8.852, 11.278], [1.533, 2.036, 8.056], [0.208, 1.634, 11.781], [8.243, 2.182, 8.266], [1.686, 5.084, 10.207], [2.145, 10.183, 7.078], [6.48, 2.259, 6.287], [0.77, 9.478, 10.815], [10.131, 0.107, 7.508], [10.202, 5.732, 6.582], [6.409, 2.362, 12.475], [7.892, 6.78, 5.869], [8.597, 5.654, 6.813], [3.987, 2.076, 7.096], [8.492, 9.428, 5.631], [9.801, 4.351, 9.28], [2.309, 4.794, 11.705], [3.583, 6.69, 9.641], [8.023, 4.322, 13.092], [5.31, 1.259, 6.728], [0.48, 10.253, 5.072], [3.611, 1.902, 9.685], [3.064, 2.584, 8.294], [1.235, 10.29, 9.513], [4.645, 7.992, 11.789], [2.675, 5.5, 8.929], [3.267, 7.449, 11.042], [2.23, 4.61, 14.558], [3.329, 9.716, 16.239], [6.152, 5.24, 17.975], [1.851, 8.931, 21.891], [-0.046, -0.232, 19.876], [10.394, 5.954, 16.357], [5.278, -0.023, 17.966], [8.849, 8.931, 21.89], [7.07, 9.181, 18.159], [3.629, 9.08, 18.335], [3.601, 8.605, 23.704], [3.561, 7.449, 19.584], [-0.11, 7.874, 16.228], [8.119, 0.518, 17.89], [1.846, 0.958, 21.69], [10.226, 3.621, 18.462], [0.161, 4.984, 20.075], [5.275, 7.993, 17.679], [5.35, 3.679, 21.89], [8.315, 3.066, 19.03], [8.851, 3.683, 21.893], [5.433, 6.391, 19.432], [1.908, -0.125, 18.146], [3.6, 0.912, 23.644], [0.099, 6.164, 23.654], [3.602, 10.044, 22.173], [1.785, 3.393, 15.53], [7.1, 6.163, 23.649], [1.851, 3.683, 21.888], [0.048, 2.272, 19.919], [7.187, 5.136, 20.117], [3.615, -0.247, 20.043], [5.221, 1.164, 19.611], [0.103, 3.353, 23.703], [7.372, 8.96, 16.152], [5.35, 7.459, 23.28], [0.099, 10.046, 22.174], [1.913, 6.154, 19.474], [7.099, 3.353, 23.705], [9.212, 5.511, 17.952], [0.099, 8.607, 23.703], [8.848, 0.959, 21.693], [3.686, 4.928, 19.896], [2.181, 8.179, 15.435], [3.758, 3.815, 17.406], [1.524, 2.464, 17.903], [8.789, 1.184, 19.644], [8.836, 6.614, 19.611], [8.849, 7.459, 23.28], [8.851, 6.21, 21.696], [3.601, 6.163, 23.652], [5.349, 2.207, 23.279], [5.348, 0.958, 21.693], [0.1, 0.913, 23.646], [1.795, 1.276, 19.599], [7.098, 8.604, 23.704], [6.973, 7.664, 19.681], [5.348, 6.206, 21.696], [5.649, 0.658, 14.404], [8.85, 2.208, 23.279], [1.849, 7.46, 23.284], [6.794, 2.874, 15.474], [9.699, 2.553, 16.716], [0.1, 4.798, 22.181], [5.351, 8.929, 21.888], [3.601, 4.797, 22.178], [7.101, 0.912, 23.65], [0.27, 8.992, 18.202], [7.1, 4.795, 22.178], [1.849, 6.21, 21.699], [1.85, 2.208, 23.276], [7.101, 10.046, 22.176], [3.6, 3.354, 23.704], [9.015, 1.052, 16.69], [5.476, 4.385, 16.152], [0.369, 7.461, 19.586], [6.853, 1.41, 15.163], [1.633, 6.049, 15.131], [4.974, 6.158, 13.314], [5.304, 9.149, 15.55], [8.312, 0.855, 15.175], [7.041, 0.02, 20.06], [9.305, 9.333, 14.94], [7.862, 5.409, 14.227], [5.9, 5.002, 11.804], [4.134, 3.591, 18.952], [2.038, 7.846, 17.546], [1.557, 0.94, 16.16], [2.254, 3.69, 17.139], [1.156, 9.66, 14.709], [10.237, -0.027, 16.742], [5.733, 2.983, 19.071], [8.891, 8.336, 18.417], [1.292, 5.009, 17.705], [7.296, 7.998, 11.392], [8.954, 2.989, 14.681], [3.492, 2.286, 19.677], [3.96, 7.788, 14.564], [2.93, 6.266, 12.117], [6.945, 4.003, 18.986]]}, "notes_on_the_results": {"known_limit": "Where our DFT code holds a lanthanide's 4f shell in the core, it uses pslibrary's PAW files with an added f projector. That projector was set by agreement with VASP, so a repeat in VASP isn't wholly independent. "}, "run_times": ["melt and quench of 2 cells with the learned potential PET-MAD, 64 runs (171 atoms): 2,297 to 5,352 s each on 4 vCPUs (AMD EPYC, Intel Xeon).", "r²SCAN relaxation in our DFT code, 128 runs (171 atoms): 134 to 730 s each on 16 vCPUs (AMD EPYC, Intel Xeon).", "HSE06 single point in our DFT code, 4 runs (171 atoms): 404 to 484 s each on 16 vCPUs (AMD EPYC)."]}